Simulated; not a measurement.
{"material": "amorphous SiO₂/largely crystalline HfO₂ with an oxide layer of 75% Ce and 25% Gd", "family": "dipole layers between amorphous silica and largely crystalline hafnia", "design": {"dopant": "Ce", "codopant": "Gd", "share": 25}, "added_cations_1e14_per_cm2": {"Ce": 5.44, "Gd": 1.81}, "method": "Learned potentials made this structure. NEP89 quenched the two films, and PET-MAD relaxed them, and then, with every mass set to 25 u, melted the middle of the stack at 5000 K, held it at 3200 K for 4.5 ps, cooled it to 1400 K in 9 ps and then to 100 K, and relaxed it. r²SCAN in VASP at 420 eV (PAW, Γ point, dipole correction) then relaxed it for up to 12 steps, towards 0.12 eV/Å. Atoms tagged 0 stayed where the potentials put them, and those tagged 2 moved as one body. A threshold shift is the vacuum step of a blank, which is the same stack with a layer of HfO₂, less this stack's. The learned potential is poor for open 4f shells, so it melted Y in place of Gd, and only the DFT relaxation tells the two apart. There Gd is trivalent, with its 4f electrons held in the core, so their levels are left out of the gap. Our DFT code has no PAW file of Eu, Gd or Yb with 4f in the core, so VASP calculated these cells. The undoped ones are our DFT code's.", "check_against_measurements": "This method missed its check: for six elements, differences between mean shifts were 0.32 V off, where 0.25 was allowed and predicting no change gives 0.44. That supports a large change's direction, and not its size. The other quantities are unchecked. No measured shift was compared for Ce. Measured with Gd alone, in other stacks: about −0.35 V from a cap of unknown dose, though +0.11 V without the gate's silicon overlayer (Caraveo-Frescas et al., Applied Physics Letters, 2012).", "limits": "There is no silicon channel, gate metal or fixed charge, and the layer was put at the interface by hand. The potentials have no explicit long-range electrostatics. PET-MAD's energies favour large dipoles more than r²SCAN's do, so it probably exaggerates differences between layers. The slab's free faces can set its gap. The melt's height is fixed by an assumed volume for each oxide, which the added thickness mostly repeats.", "note": "This is one small glass. Its step scatters from glass to glass by 0.6 to 1.2 V, depending on the layer, so only the mean of many is a prediction. A state's shares are of its weight inside VASP's PAW spheres, and another division would give other shares.", "zero_of_the_shifts": "The blank only adds HfO₂ to HfO₂, which should shift nothing, yet its vacuum step lies 0.26 ± 0.05 V from that of the stack with no layer, for an unknown cause. So the zero of these shifts is unsure by about that much, and those from the blank were mostly more negative than the measured ones.", "threshold_shift_of_all_cells_V": {"mean": -0.508, "standard_error": 0.065, "cells": 121, "mean_from_the_stack_with_no_layer": -0.233}, "r2SCAN": {"vacuum_step_hafnia_less_silica_eV": -1.836, "slab_gap_eV": 1.564, "highest_filled_state_shares": {"Si": 0.0, "O": 0.94, "Hf": 0.01, "Ce": 0.03, "Gd": 0.02}, "lowest_empty_state_shares": {"Si": 0.0, "O": 0.02, "Hf": 0.0, "Ce": 0.98, "Gd": 0.0}, "threshold_shift_V": -0.566, "largest_force_left_eV_per_angstrom": 0.079, "dopants": {"Ce": {"effective_coordination_number": 5.75, "oxygen_bond_angstrom": 2.28, "share_of_its_oxygens_on_Si": 0.45, "share_of_its_oxygens_on_Hf": 0.71}, "Gd": {"effective_coordination_number": 4.79, "oxygen_bond_angstrom": 2.242, "share_of_its_oxygens_on_Si": 0.7, "share_of_its_oxygens_on_Hf": 0.4}}, "Si_O_Si_bridges": 38, "oxygens_on_one_Si": 20, "O_O_bonds": 0}, "structure_from_the_learned_potentials": {"cell_angstrom": [10.5, 10.5, 29.0], "elements": "Si O O O O O Si Si Si O O Si O O O O Si O Si O O Si Si O O O Si O O Si O O Si Si O Si O Si O O Si Si Si O O O O O Si O O O O O O O O O Si O O O Si O Si O Si O O O Si O Hf Hf Hf O O O O O O O O O O O O Hf Hf Hf O O Hf Hf Hf O Hf Hf O Hf Hf O O O O O Hf O O O Hf Hf O Hf O O O Hf O Hf O O O O O O O O Hf O O O O O O Hf Hf Hf O Hf O O O O Ce O O O Gd O O Ce O O Gd Ce O Ce Ce O O O Ce O O O O", "tags": "11100010111010010101100000010100011110001100100101010010101101101001010122221122211221111112112221212121112211112111221221111222221221212221112211111111111111111111111", "positions_angstrom": [[0.648, 6.944, 12.072], [8.906, 5.124, 9.699], [4.722, 9.706, 9.892], [1.648, 9.165, 5.416], [3.771, 7.743, 5.039], [7.476, 1.032, 5.68], [8.357, 4.015, 10.789], [8.667, 5.42, 8.093], [5.92, 10.348, 13.847], [0.695, 1.674, 12.28], [6.385, 1.2, 10.063], [5.131, 8.196, 5.826], [10.318, 1.057, 16.307], [7.151, 5.95, 7.973], [3.136, 3.356, 6.982], [9.579, 7.366, 12.052], [9.757, 3.975, 6.07], [1.349, 8.116, 12.979], [4.71, 3.02, 6.954], [2.895, 3.507, 13.307], [1.975, 4.546, 9.023], [0.182, 9.459, 6.032], [2.316, 7.725, 5.735], [6.136, 0.165, 7.702], [9.752, 8.157, 5.695], [8.655, 4.036, 7.259], [6.038, 0.501, 6.142], [3.306, 10.316, 12.142], [9.465, 2.635, 5.265], [2.392, 5.766, 10.05], [4.958, 1.707, 6.016], [1.26, 6.576, 5.316], [10.224, 6.617, 5.88], [4.476, 9.46, 11.505], [4.464, 2.77, 11.128], [5.671, 2.631, 10.001], [7.979, 7.715, 18.088], [5.891, 5.716, 6.984], [1.317, 1.88, 8.283], [0.708, 3.971, 6.787], [6.147, 10.282, 9.287], [3.928, 3.973, 12.133], [0.189, 0.71, 8.442], [9.818, 6.382, 7.452], [2.237, 1.608, 15.509], [0.458, 9.828, 7.608], [9.933, 0.17, 5.317], [7.311, 9.273, 9.791], [9.016, 1.282, 6.033], [8.262, 4.393, 12.392], [6.062, 6.858, 5.81], [10.456, 0.438, 9.993], [9.345, 1.273, 7.654], [4.539, 5.926, 7.875], [3.315, 7.063, 9.645], [2.402, 7.455, 7.345], [10.136, 9.176, 14.798], [9.585, 5.311, 5.142], [10.003, 1.369, 11.288], [5.251, 4.536, 12.868], [4.741, 8.423, 7.396], [5.873, 10.13, 12.219], [0.966, 8.258, 14.596], [5.104, 2.772, 8.498], [1.366, 1.246, 16.779], [5.697, 9.625, 5.319], [1.774, 3.389, 7.852], [1.104, 6.587, 10.578], [5.662, 4.224, 6.384], [3.218, 5.1, 11.251], [3.788, 7.325, 8.152], [5.056, 9.146, 14.505], [4.376, 4.579, 23.522], [7.876, 9.831, 23.54], [6.126, 1.914, 22.425], [7.876, 0.799, 22.147], [2.625, 7.134, 20.321], [7.488, 10.016, 14.086], [6.128, 8.537, 23.909], [4.377, 3.326, 21.937], [7.88, 8.58, 21.954], [6.141, 7.519, 20.318], [4.496, 10.389, 16.984], [6.124, 5.726, 23.954], [6.123, 0.48, 23.961], [5.401, 6.968, 16.153], [7.063, 5.362, 14.749], [4.054, 8.631, 16.194], [4.358, 8.283, 19.903], [6.442, 5.453, 16.992], [9.628, 2.206, 20.346], [4.376, 0.798, 22.14], [9.302, 6.274, 18.523], [1.785, 5.071, 14.625], [4.376, 9.833, 23.537], [0.876, 0.8, 22.14], [0.876, 4.58, 23.527], [7.972, 3.415, 19.787], [4.378, 8.578, 21.953], [0.89, 3.082, 19.754], [7.875, 4.578, 23.525], [4.659, 5.132, 18.463], [2.626, 0.483, 23.958], [8.073, 1.992, 15.317], [3.645, 7.776, 18.012], [7.928, 2.523, 18.011], [2.628, 7.169, 22.434], [9.623, 3.287, 23.9], [9.966, 4.374, 19.009], [1.894, 0.07, 17.736], [4.318, 3.567, 19.719], [3.535, 0.495, 18.82], [9.629, 8.539, 23.91], [0.879, 8.558, 19.812], [9.297, 2.702, 10.659], [4.407, 2.258, 18.242], [7.877, 6.054, 22.142], [9.625, 1.917, 22.429], [2.163, 5.108, 16.6], [9.628, 7.17, 22.435], [2.628, 5.727, 23.955], [9.827, 9.743, 19.47], [2.386, 4.49, 19.632], [9.594, 7.282, 20.32], [2.718, 2.005, 20.214], [2.627, 3.287, 23.892], [0.872, 3.327, 21.943], [9.627, 0.482, 23.961], [2.626, 1.916, 22.423], [7.876, 3.327, 21.94], [5.257, 10.013, 19.441], [9.626, 5.727, 23.955], [0.878, 6.052, 22.141], [0.766, 7.068, 18.347], [0.877, 8.577, 21.953], [8.788, 0.024, 15.525], [0.876, 9.834, 23.536], [6.127, 7.169, 22.433], [6.125, 3.285, 23.894], [2.63, 5.981, 18.272], [6.136, 2.657, 20.256], [0.525, 6.764, 15.091], [4.378, 6.052, 22.136], [2.626, 8.539, 23.907], [8.07, 9.044, 11.807], [0.655, 5.535, 12.888], [4.638, 7.908, 11.932], [5.984, 3.652, 16.234], [2.433, 1.312, 13.377], [6.809, 3.722, 10.341], [7.433, 5.162, 18.973], [7.818, 9.088, 19.579], [7.308, 7.42, 13.126], [3.332, 6.267, 14.255], [6.705, 3.312, 13.993], [8.975, 5.966, 13.935], [8.904, 0.441, 12.037], [9.542, 3.299, 16.623], [5.279, 6.756, 13.65], [1.077, 2.524, 17.819], [2.262, 8.818, 15.38], [7.556, 10.346, 17.05], [6.156, 1.542, 16.901], [10.353, 4.116, 14.922], [8.616, 5.418, 16.723], [2.629, 9.641, 20.017], [5.514, 1.333, 14.351]]}, "structure_after_r2SCAN": {"cell_angstrom": [10.5, 10.5, 29.0], "elements": "Si O O O O O Si Si Si O O Si O O O O Si O Si O O Si Si O O O Si O O Si O O Si Si O Si O Si O O Si Si Si O O O O O Si O O O O O O O O O Si O O O Si O Si O Si O O O Si O Hf Hf Hf O O O O O O O O O O O O Hf Hf Hf O O Hf Hf Hf O Hf Hf O Hf Hf O O O O O Hf O O O Hf Hf O Hf O O O Hf O Hf O O O O O O O O Hf O O O O O O Hf Hf Hf O Hf O O O O Ce O O O Gd O O Ce O O Gd Ce O Ce Ce O O O Ce O O O O", "tags": "11100010111010010101100000010100011110001100100101010010101101101001010122221122211221111112112221212121112211112111221221111222221221212221112211111111111111111111111", "positions_angstrom": [[0.567, 6.858, 11.962], [8.887, 5.076, 9.693], [4.734, 9.596, 9.809], [1.648, 9.165, 5.416], [3.771, 7.743, 5.039], [7.476, 1.032, 5.68], [8.345, 3.963, 10.773], [8.667, 5.42, 8.093], [5.828, 10.231, 13.761], [0.649, 1.586, 12.291], [6.322, 1.15, 10.076], [5.131, 8.196, 5.826], [10.324, 0.866, 16.08], [7.151, 5.95, 7.973], [3.136, 3.356, 6.982], [9.498, 7.252, 11.945], [9.757, 3.975, 6.07], [1.268, 8.031, 12.861], [4.71, 3.02, 6.954], [2.828, 3.48, 13.238], [1.99, 4.52, 9.024], [0.182, 9.459, 6.032], [2.316, 7.725, 5.735], [6.136, 0.165, 7.702], [9.752, 8.157, 5.695], [8.655, 4.036, 7.259], [6.038, 0.501, 6.142], [3.243, 10.112, 12.022], [9.465, 2.635, 5.265], [2.389, 5.761, 10.011], [4.958, 1.707, 6.016], [1.26, 6.576, 5.316], [10.224, 6.617, 5.88], [4.47, 9.325, 11.409], [4.396, 2.722, 11.094], [5.639, 2.59, 9.994], [7.96, 7.485, 17.859], [5.891, 5.716, 6.984], [1.317, 1.88, 8.283], [0.708, 3.971, 6.787], [6.15, 10.242, 9.262], [3.875, 3.941, 12.078], [0.189, 0.71, 8.442], [9.818, 6.382, 7.452], [2.277, 1.472, 15.403], [0.458, 9.828, 7.608], [9.933, 0.17, 5.317], [7.339, 9.262, 9.769], [9.016, 1.282, 6.033], [8.26, 4.344, 12.374], [6.062, 6.858, 5.81], [10.448, 0.409, 9.987], [9.345, 1.273, 7.654], [4.539, 5.926, 7.875], [3.305, 7.071, 9.645], [2.402, 7.455, 7.345], [9.988, 8.963, 14.643], [9.585, 5.311, 5.142], [9.957, 1.298, 11.285], [5.2, 4.457, 12.834], [4.741, 8.423, 7.396], [5.817, 10.075, 12.134], [0.901, 8.16, 14.472], [5.104, 2.772, 8.498], [1.346, 1.069, 16.614], [5.697, 9.625, 5.319], [1.774, 3.389, 7.852], [1.06, 6.542, 10.478], [5.662, 4.224, 6.384], [3.206, 5.112, 11.232], [3.788, 7.325, 8.152], [4.949, 9.017, 14.365], [4.357, 4.381, 23.299], [7.858, 9.633, 23.318], [6.107, 1.716, 22.203], [7.857, 0.601, 21.925], [2.609, 6.932, 20.115], [7.383, 9.894, 14.036], [6.109, 8.339, 23.687], [4.358, 3.128, 21.714], [7.861, 8.382, 21.732], [6.116, 7.335, 20.098], [4.449, 10.192, 16.83], [6.105, 5.528, 23.732], [6.104, 0.282, 23.739], [5.409, 6.863, 16.036], [7.009, 5.215, 14.694], [3.952, 8.464, 16.028], [4.328, 8.086, 19.695], [6.453, 5.338, 16.848], [9.606, 2.02, 20.142], [4.357, 0.6, 21.917], [9.327, 6.087, 18.326], [1.782, 4.991, 14.507], [4.357, 9.635, 23.314], [0.857, 0.602, 21.918], [0.857, 4.382, 23.305], [7.972, 3.238, 19.591], [4.36, 8.38, 21.731], [0.866, 2.903, 19.57], [7.856, 4.38, 23.303], [4.637, 4.966, 18.307], [2.607, 0.285, 23.735], [8.071, 1.819, 15.17], [3.587, 7.585, 17.818], [7.941, 2.319, 17.844], [2.609, 6.971, 22.212], [9.604, 3.089, 23.678], [9.946, 4.197, 18.841], [1.855, -0.1, 17.59], [4.288, 3.381, 19.527], [3.494, 0.3, 18.661], [9.61, 8.341, 23.688], [0.865, 8.366, 19.608], [9.274, 2.644, 10.655], [4.359, 2.068, 18.062], [7.858, 5.856, 21.919], [9.606, 1.719, 22.207], [2.097, 4.888, 16.474], [9.609, 6.972, 22.213], [2.609, 5.529, 23.732], [9.806, 9.519, 19.244], [2.365, 4.288, 19.44], [9.587, 7.082, 20.108], [2.686, 1.811, 20.017], [2.608, 3.089, 23.67], [0.853, 3.129, 21.721], [9.608, 0.284, 23.739], [2.607, 1.718, 22.201], [7.857, 3.129, 21.718], [5.223, 9.819, 19.249], [9.607, 5.529, 23.733], [0.859, 5.854, 21.918], [0.764, 6.882, 18.158], [0.858, 8.379, 21.731], [8.742, -0.136, 15.406], [0.857, 9.636, 23.314], [6.108, 6.971, 22.211], [6.106, 3.087, 23.672], [2.609, 5.784, 18.113], [6.123, 2.487, 20.016], [0.53, 6.657, 15.006], [4.359, 5.854, 21.914], [2.607, 8.341, 23.685], [8.013, 8.934, 11.802], [0.63, 5.462, 12.791], [4.767, 7.788, 11.833], [6.01, 3.492, 16.155], [2.47, 1.209, 13.26], [6.781, 3.663, 10.381], [7.449, 4.977, 18.751], [7.771, 8.89, 19.348], [7.357, 7.336, 13.221], [3.289, 6.276, 14.286], [6.707, 3.178, 13.859], [8.976, 5.888, 13.941], [8.848, 0.367, 12.021], [9.533, 3.116, 16.446], [5.296, 6.64, 13.595], [1.0, 2.334, 17.65], [2.153, 8.799, 15.253], [7.549, 10.189, 16.955], [6.105, 1.38, 16.777], [10.35, 4.015, 14.778], [8.681, 5.257, 16.518], [2.616, 9.426, 19.835], [5.432, 1.213, 14.285]]}, "run_times": ["melt and quench of 2 cells with the learned potential PET-MAD, 64 runs (167 atoms): 2,707 to 6,148 s each on 4 vCPUs (AMD EPYC, Intel Xeon).", "r²SCAN relaxation in VASP, 127 runs (167 atoms): 1,610 to 22,745 s each on 16 vCPUs (AMD EPYC, Intel Xeon).", "HSE06 single point in VASP, 4 runs (167 atoms): 1,684 to 2,945 s each on 16 vCPUs (AMD EPYC, Intel Xeon).", "r²SCAN relaxation in VASP, with no result as it passed its time limit: 24,004 s on 16 vCPUs (Intel Xeon)."]}